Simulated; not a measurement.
{"formula": "NiMn2O4", "space_group": "Fdd2", "property": "altermagnetism and spin splitting", "method": {"name": "r²SCAN+U (U = 2.4 eV on Ni and 1.7 eV on Mn)", "program": "dft", "known_error": "Its classing of a given order agreed with a second analysis for all 137 antiferromagnets in our tests, and r²SCAN overstated the largest splitting by 40% in the one metal that we set against photoemission (Yang et al., arXiv:2405.12575)."}, "notes": ["These values belong to the calculated collinear order, which may well not be the real one, and another order would have others.", "The remaining notes are on the crystal's structure and ground state.", "In our tests on oxides, the gap in r²SCAN with a U missed measured ones by 0.5 eV on average, and was about as often too wide as too narrow.", "r²SCAN+U can choose the wrong magnetic order, or give one to a crystal that really has none."], "structure": {"cell": {"a": 8.3, "b": 9.401, "c": 7.722}, "sites": [["Ni", "8a", 0, 0, 0], ["Mn", "16b", 0.1168, 0.127, 0.6083], ["O", "16b", 0.0999, 0.115, 0.3593], ["O", "16b", 0.1152, 0.3798, 0.1059]], "relaxed_in": "r²SCAN+U (U = 2.4 eV on Ni and 1.7 eV on Mn)", "starting_structure": "a calculated one from the Materials Project"}, "values": {"is_altermagnet": true, "largest_spin_moment_within_a_sphere_μB": 3.32, "wave_type": "d", "mean_splitting_in_the_top_1_eV_of_filled_states_eV": 0.083, "mean_splitting_in_the_bottom_1_eV_of_empty_states_eV": 0.028, "largest_splitting_in_those_filled_states_eV": 0.338, "is_clearly_below_other_sorts_of_order": null, "best_other_order_less_best_altermagnet_meV_per_magnetic_atom": 1.8}, "ground_state": {"method": "r²SCAN+U", "program": "dft", "energy_above_hull_meV_per_atom": 68, "magnetic_order": "antiferromagnetic"}, "notes_on_the_results": {"notes": ["In the calculated order, spins are opposed in all of the Mn–Mn pairs at 2.83 Å and in all at 3.04 Å. The real crystal's pattern can be another.", "It is an altermagnet, of d-wave type. No translation or inversion takes one spin's atoms to the other's, but a glide reflection does. So the two spins' bands are split, with a sign that changes across two surfaces through Γ. Of the orders that were searched, the best that isn't an altermagnet lies 1.8 meV per Ni or Mn atom higher. That compares the best order of each sort on the structure and k-points of the search's rougher runs, and so leaves out what each gains by relaxing. An order that alternates from cell to cell is no altermagnet. For each of the 4 distinct ways to double the cell, the one that is most like this order was also run, with no atom moved from this order's own relaxed structure. The lowest of those, which alternates across the (111) planes, lies 6.4 meV per Ni or Mn atom higher. The energy that is given for the best other order counts the lowest of the doubled cells too.", "The splittings leave out spin–orbit coupling, and are between each band and the same band of the other spin at its k-point. A mean splitting is over a mesh of 1,009 k-points that is skewed to keep off the planes where symmetry allows no splitting. The largest splitting found in the top 1 eV of the filled states is 0.34 eV, between −0.40 and −0.06 eV from the valence top, at a point near k = (0.35, 0.43, 0.06). Bands are paired in order of energy, which understates a splitting where they cross. Here k is in the reciprocal axes of the conventional cell.", "The remaining notes are on the crystal's structure and ground state.", "The crystal lies 68 meV per atom above another structure of this formula, one built by analogy with a form of NiAl₂O₄, in space group P4_122."]}, "run_times": {"this_property": ["r²SCAN+U single point with band energies (14 atoms, 256 k-points, bands at 504 k-points, spin-polarised): 1.9 min on 16 vCPUs (Intel Xeon).", "r²SCAN+U single point (14 atoms, 128 k-points, spin-polarised): 64 s on 4 vCPUs (Intel Xeon).", "r²SCAN+U single point, 4 runs (28 atoms, 64 k-points, spin-polarised): 32 to 64 s each on 16 vCPUs (Intel Xeon), summing to 3.2 min.", "Together these used 87 vCPU-minutes."]}}